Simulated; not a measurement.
{"formula": "Sr6I7Br5", "space_group": "Amm2", "property": "orbital make-up of the electronic states", "method": {"name": "r²SCAN+rVV10, with Löwdin's projections of the states", "program": "our DFT code", "known_error": "In our tests on 61 crystals, our DFT code and VASP agreed within 0.05 eV on a centre and 1 point on a share nine times in ten, but another choice of orbitals often changes a share by 10 to 60% of itself, and typically moves a centre by 0.1 eV, or by 0.3 for an early metal's d and 0.7 for a metal's p."}, "notes": ["Our DFT code projects the states on free atoms' orbitals, made orthogonal by Löwdin's method, and our own script averages over energy, so counts and shares are approximate.", "A shell's centre is the mean energy of the middle 80% of its filled states, over all its element's atoms, and its marks are the means around their 10% and 90% points. Its count includes its share of the bonds, so a formally empty shell has one too.", "Energies are from the valence-band top, and states are counted down to −17 eV. A shell may have gaps between its marks, so its centre is a mean and needn't be a level. Weight in a distant band can pull a mark far out, and the centre too.", "The shares of the highest filled and the lowest empty state are means over any states that are degenerate with them. Those within 0.3 eV can differ, since a flatter band nearby can outweigh that state.", "The rest of the states lies in shells that aren't named, such as most elements' outer s, or in no orbital, as between the atoms. At the lowest empty state it is so large that the named shells are a poor description. Most metals' empty p shells aren't projected on, so their neighbours' counts and shares take in part of that weight.", "The empty d shell of Sr is projected on for the shares, and not for the counts.", "The d shell of Sr is wide enough to take in part of the neighbours' states, so its weight in the filled states can be too high.", "These states are calculated without spin–orbit coupling, which would split Br 4p and I 5p.", "The remaining notes are on the crystal's structure and ground state.", "The gap of a halide in r²SCAN+rVV10 is typically 25 to 35% too narrow, by our tests.", "With spin–orbit coupling a gap in r²SCAN+rVV10 is usually too narrow, so it needn't be nearer the real one than the gap without."], "structure": {"cell": {"a": 14.365, "b": 10.93, "c": 10.015}, "sites": [["Sr", "2a", 0, 0, 0], ["Sr", "2b", 0.5, 0, 0.485], ["Sr", "4c", 0.174, 0, 0.4722], ["Sr", "4c", 0.3337, 0, 0.9787], ["I", "2a", 0, 0, 0.6822], ["I", "4e", 0.5, 0.2019, 0.9739], ["I", "8f", 0.1681, 0.2016, 0.9963], ["Br", "2a", 0, 0, 0.2969], ["Br", "4c", 0.3334, 0, 0.6746], ["Br", "4c", 0.3397, 0, 0.2837]], "relaxed_in": "r²SCAN+rVV10", "starting_structure": "a calculated one from the Alexandria database"}, "values": {"filled_shells": {"I 5p": {"electrons_per_atom": 5.8, "centre_eV": -0.98, "lower_mark_eV": -1.9, "upper_mark_eV": -0.3}, "Br 4p": {"electrons_per_atom": 5.8, "centre_eV": -1.75, "lower_mark_eV": -2.5, "upper_mark_eV": -0.9}}, "shares_within_0.3_eV_of_the_valence_band_top_percent": {"I 5p": 93, "Br 4p": 4, "Sr 4d": 2, "the rest": 1}, "shares_within_0.3_eV_of_the_conduction_band_bottom_percent": {"Sr 4d": 67, "I 5p": 2, "Br 4p": 1, "the rest": 31}, "shares_of_the_highest_filled_state_percent": {"I 5p": 90, "Br 4p": 8, "Sr 4d": 1}, "shares_of_the_lowest_empty_state_percent": {"Sr 4d": 52, "I 5p": 1, "the rest": 47}}, "ground_state": {"method": "r²SCAN+rVV10", "program": "our DFT code", "energy_above_hull_meV_per_atom": 77, "magnetic_order": "none"}, "run_times": {"this_property": ["Our DFT code, r²SCAN+rVV10 single point with density of states, 2 runs (18 atoms, 48 k-points, 256-point k-mesh for the density of states): 2.6 to 2.7 min each on 16 vCPUs (Intel Xeon).", "Of these, the runs added for the analysis of the shells (methods run: r²SCAN+rVV10) used 43 vCPU-minutes.", "Of these, the runs added for the analysis of the band edges (methods run: r²SCAN+rVV10) used 41 vCPU-minutes.", "A calculation may also rest on runs that weren't added for it."]}}